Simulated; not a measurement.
{"formula": "Sn(SeO3)2", "space_group": "P2_1/c", "property": "lattice thermal conductivity", "of": {"temperature_K": 600}, "method": {"name": "the phonons' Boltzmann equation by relaxation times, with three-phonon and isotope scattering, and wave-like tunnelling between branches, on forces from r²SCAN", "program": "The DFT code and phono3py 4.13, with our own scripts for the force constants", "known_error": "In our tests near 300 K, some in PBEsol, crystals that were too anharmonic for this method or had imaginary modes came out at 0.3 to 4 times the measured value."}, "notes": ["The crystal is taken as perfectly ordered, and any mixing of its elements on one kind of site, as in a solid solution, would usually lower the conductivity, and greatly if their masses differ widely.", "An element's sites are numbered in the order in which the structure lists them.", "Wavevectors q are in the reciprocal axes of the conventional cell.", "The values leave out spin–orbit coupling.", "The remaining notes are on the crystal's structure and ground state.", "The gap in r²SCAN is typically 20 to 30% too narrow, by our tests."], "caution": "Some of these results are doubtful; see the notes after them.", "structure": {"cell": {"a": 4.811, "b": 8.594, "c": 7.036, "beta": 111.43}, "sites": [["Sn", "2a", 0, 0, 0], ["Se", "4e", 0.3616, 0.1509, 0.6883], ["O", "4e", 0.0827, 0.0646, 0.7433], ["O", "4e", 0.2782, 0.1567, 0.1984], ["O", "4e", 0.3493, 0.6538, 0.5794]], "relaxed_in": "r²SCAN", "starting_structure": "a calculated one from the Materials Project"}, "values": {"conductivity_W_per_m_K": null}, "ground_state": {"method": "r²SCAN", "program": "dft", "energy_above_hull_meV_per_atom": 0, "magnetic_order": "none"}, "notes_on_the_results": {"notes": ["The conductivity isn't settled, since the fitted force constants give imaginary phonons, among them a long sound wave of 13i cm⁻¹ at q = (1/12, 0, −1/12) (in the Brillouin zone of P2_1/c), with 48% of its kinetic energy on O (22% on O1 and 14% on O2), 27% on Se and 25% on Sn, so the crystal may be unstable at 0 K in this method, though the error from the fit or the k-points can be as large in a soft mode.", "With the imaginary modes simply left out, phono3py gives 1.4 W/(m K) at 600 K, as a mean over directions, with principal values from 1.2 to 1.7. That is by relaxation times and tunnelling, and without four-phonon scattering. It may be far off, and counts as no value. In our test in DFT, five real crystals with modes of up to 110i cm⁻¹ came out at 0.3 to 1.9 times their measured conductivities.", "Its harmonic spectrum, by frozen waves, leaves it unsettled whether any mode is imaginary. The lowest came out at 5i cm⁻¹ at q = (0, 1/6, 0)."]}, "run_times": {"this_property": ["Drawing of randomly displaced supercells: 2 s on 4 vCPUs (AMD EPYC).", "r²SCAN single point, 72 runs: from 8 s (72 atoms, 4 k-points) to 24 s (90 atoms, 2×2×2 k-mesh) on 16 vCPUs, summing to 16 min.", "r²SCAN single point, 10 runs: from 18 s (54 atoms, 4 k-points) to 26 s (54 atoms, 6 k-points) on 4 vCPUs (AMD EPYC), summing to 3.7 min.", "r²SCAN DFPT permittivity and Born charges with their ground state (18 atoms, 40 k-points, further k-points of its own for the field's response): 23 s on 16 vCPUs (Intel Xeon).", "phono3py, harmonic phonons, after a fit of force constants to given forces (18 atoms, 385 q-points): 1.9 min on 16 vCPUs (AMD EPYC).", "phono3py, phonon Boltzmann transport by relaxation times with three-phonon scattering, after a fit of force constants to given forces (18 atoms, 385 q-points): 4.5 min on 16 vCPUs (AMD EPYC).", "Together these used 6.4 vCPU-hours."]}}